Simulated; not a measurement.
{"formula": "C7H4OCl2", "space_group": "P2_1", "property": "band gap", "method": {"name": "HSE06, without phonons or spin–orbit coupling, but for the values that name the coupling", "program": "dft", "known_error": ""}, "notes": ["Coordinates of k are in the reciprocal axes of the conventional cell."], "values": {"band_gap_eV": 3.58, "gap_type": "indirect", "valence_top_at": "Γ", "conduction_bottom_at": "zone-boundary point k = (0, 0, 0.5)", "least_direct_gap_eV": 3.62, "least_direct_gap_at": "zone-boundary point k = (0, 0, 0.5)", "band_gap_with_spin_orbit_eV": 3.58}, "structure": {"cell": {"a": 3.729, "b": 14.838, "c": 6.103, "beta": 92.79}, "sites": [["C", "2a", 0.0373, 0, 0.3896], ["C", "2a", 0.1154, 0.8383, 0.2999], ["C", "2a", 0.1552, 0.9289, 0.2431], ["C", "2a", 0.2208, 0.7715, 0.1587], ["C", "2a", 0.3012, 0.9523, 0.0448], ["C", "2a", 0.363, 0.7958, 0.9583], ["C", "2a", 0.4032, 0.8858, 0.9015], ["H", "2a", 0.0001, 0.8207, 0.4538], ["H", "2a", 0.0946, 0.0697, 0.336], ["H", "2a", 0.3318, 0.0228, 1.0012], ["H", "2a", 0.5193, 0.903, 0.7479], ["O", "2a", 0.1175, 0.4865, 0.4425], ["Cl", "2a", 0.1752, 0.66, 0.2313], ["Cl", "2a", 0.4925, 0.7145, 0.7767]], "relaxed_in": "r²SCAN+rVV10", "starting_structure": "a measured one from the Crystallography Open Database"}, "ground_state": {"method": "r²SCAN+rVV10", "program": "dft", "energy_above_hull_meV_per_atom": 280, "band_gap_eV": 2.79, "magnetic_order": "none"}, "notes_on_the_results": {"notes": ["Spin–orbit coupling doesn't change the gap in r²SCAN on this structure, and so is taken not to change HSE06's."]}, "run_times": {"this_property": ["HSE06 single point with band energies (28 atoms, 30 k-points, bands at 6 k-points): 27 s on 16 vCPUs (AMD EPYC).", "r²SCAN single point (28 atoms, 30 k-points): 17 s on 4 vCPUs (AMD EPYC).", "r²SCAN single point (28 atoms, 120 k-points): 13 s on 16 vCPUs (AMD EPYC).", "r²SCAN single point with band energies, 3 runs (28 atoms, 30 k-points): from 10 s (bands at 21 k-points) to 12 s (bands at 20 k-points) on 16 vCPUs (AMD EPYC), summing to 34 s.", "r²SCAN+SOC single point with band energies (28 atoms, 30 k-points, with a search for the band edges over many further k-points): 70 s on 16 vCPUs (AMD EPYC).", "Together these used 40 vCPU-minutes.", "Of these, the runs added for a study of the band edges with spin–orbit coupling (methods run: r²SCAN, r²SCAN+SOC) used 32 vCPU-minutes.", "A calculation may also rest on runs that weren't added for it."]}}